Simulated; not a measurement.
{"formula": "Ta5B2P", "space_group": "I4/mcm", "property": "surface energy and work function", "of": {"face": "(1 1 0)", "terminations": ["Ta2P2, with 2 Ta at 0.73 Å beneath it as cut", "2 Ta, with B at 0.43 Å beneath it as cut"]}, "method": {"name": "r²SCAN on a slab", "program": "dft", "known_error": "In our r²SCAN tests, work functions were 0.2 eV too low on average and up to 0.7 (37 faces of 16 crystals), and five elements' mean surface energies within 21% of measurement; compounds' are untested."}, "notes": ["The surface stress is rough: in our test on one face of a metal, it went from 0.8 to 1.9 N/m with the mesh and the thickness.", "The cut breaks 36.0 Ta–Ta (2.81 to 3.25 Å), 16.0 Ta–B (2.47 to 2.48 Å) and 16.0 Ta–P (2.62 Å) bonds per nm², for the two new faces together.", "The slab's two sides differ, so its energy and stress are their means, and any pair of numbers is in the order of the terminations.", "The slab is bare and stoichiometric. A learned potential (PET-OMat) chose its cut and starting positions, from which r²SCAN relaxed it, with its middle held. A reconstruction may have been missed, and no other thickness was tried.", "The values leave out spin–orbit coupling."], "values": {"mean_surface_energy_J_per_m2": 3.3, "work_function_eV": [3.51, 3.4], "mean_tensile_surface_stress_averaged_over_directions_N_per_m": 4.1, "outer_atoms_move_out_from_slab_middle_A": [{"Ta": -0.05, "P": -0.02}, {"Ta": -0.29}]}, "structure": {"cell": {"a": 6.167, "c": 11.47}, "sites": [["Ta", "4c", 0, 0, 0], ["Ta", "16l", 0.1669, 0.6669, 0.1411], ["B", "8h", 0.3827, 0.8827, 0], ["P", "4a", 0, 0, 0.25]], "relaxed_in": "r²SCAN", "starting_structure": "a calculated one from the Alexandria database", "slab": {"atoms": 48, "thickness_A": 13.1, "surface_cell": {"a": 7.2, "b": 7.2, "gamma": 105.5}}}, "ground_state": {"method": "r²SCAN", "program": "dft", "energy_above_hull_meV_per_atom": 0, "magnetic_order": "none"}, "notes_on_the_results": {"notes": ["Another cut of this face gives 3.26 J/m², as the mean of its two sides."]}, "run_times": {"this_property": ["The learned potential PET-OMat, first guess at the structure, which DFT may not use (16 atoms): 9 s on 4 vCPUs (Intel Xeon).", "The learned potential PET-OMat, screening and relaxations of candidate slabs, 3 runs (at most 112 atoms): from 66 s (1 face) to 3.5 min (13 faces) on 16 vCPUs (AMD EPYC), summing to 5.7 min.", "r²SCAN relaxation in a fixed cell, 7 runs (cell with vacuum): from 31 s (48 atoms, 25 k-points, 6 steps) to 4.5 min (64 atoms, 18 k-points, 7 steps) on 16 vCPUs, summing to 14 min.", "r²SCAN single point, 13 runs: from 14 s (32 atoms, 81 k-points, cell with vacuum) to 4.8 min (64 atoms, 45 k-points, cell with vacuum) on 16 vCPUs, summing to 19 min.", "Together these used 10 vCPU-hours.", "These runs were for 7 cuts of its faces together."]}}